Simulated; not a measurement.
{"formula": "CoMnIO6", "space_group": "P-31c", "property": "Bader charges", "method": {"name": "r²SCAN+U (U = 2.3 eV on Co and 1.7 eV on Mn), with Bader's analysis of the density", "program": "our DFT code", "known_error": "In our tests on over 100 crystals, our DFT code's and VASP's mean charges of an element differed by 0.01 e in the median, and by about 0.3 e at most, in perchlorates, where our DFT code's match a calculation with all the electrons."}, "notes": ["A Bader charge is not an oxidation state: in a salt it's usually smaller, and in an alloy it also counts how the atoms share the space.", "Our own script averages the atoms' charges, and gives any maximum of the density on a bond between two like atoms of a non-metal or metalloid to those atoms.", "The values leave out spin–orbit coupling.", "The remaining notes are on the crystal's structure and ground state.", "In our tests on oxides of divalent Mn or Ni, the gap in r²SCAN with a U was mostly too narrow, by up to 1.8 eV.", "r²SCAN+U can choose the wrong magnetic order, or give one to a crystal that really has none."], "structure": {"cell": {"a": 4.947, "c": 9.349}, "sites": [["Co", "2c", "1/3", "2/3", 0.25], ["Mn", "2b", 0, 0, 0], ["I", "2d", "2/3", "1/3", 0.25], ["O", "12i", 0.0021, 0.3618, 0.6384]], "relaxed_in": "r²SCAN+U (U = 2.3 eV on Co and 1.7 eV on Mn)", "starting_structure": "a calculated one from the Alexandria database"}, "values": {"mean_charges_e": {"Co": 1.54, "Mn": 1.65, "I": 3.58, "O": -1.13}, "mean_basin_volumes_Å3": {"Co": 7.1, "Mn": 10.1, "I": 8.6, "O": 12.2}}, "ground_state": {"method": "r²SCAN+U", "program": "our DFT code", "energy_above_hull_meV_per_atom": 42, "magnetic_order": "antiferromagnetic"}, "run_times": {"this_property": ["Our DFT code, r²SCAN+U single point with Bader charges (18 atoms, 256 k-points, spin-polarised): 40 s on 16 vCPUs (Intel Xeon)."]}}